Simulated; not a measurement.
{"formula": "BaCa2Se3", "space_group": "P-3m1", "property": "band gap", "method": {"name": "HSE06, without phonons or spin–orbit coupling, but for the values that name the coupling", "program": "dft", "known_error": "In our tests on 150 semiconductors to which it gave 1 to 4 eV, HSE06 missed the measured gap by 0.3 eV on average, and was up to about 1 eV too narrow in ionic ones."}, "notes": ["The change that spin–orbit coupling makes to the gap is from HSE06 made self-consistent with it.", "In our tests on 16 gaps under 4 eV, HSE06 with the coupling was 0.2 eV narrower than measured on average, and it can be 1 eV narrower in an ionic crystal."], "structure": {"cell": {"a": 4.334, "c": 10.692}, "sites": [["Ba", "1a", 0, 0, 0], ["Ca", "2d", "1/3", "2/3", 0.3449], ["Se", "1b", 0, 0, 0.5], ["Se", "2d", "1/3", "2/3", 0.8091]], "relaxed_in": "r²SCAN+rVV10", "starting_structure": "a calculated one from the Open Quantum Materials Database"}, "values": {"band_gap_eV": 2.67, "gap_type": "indirect", "valence_top_at": "Γ", "conduction_bottom_at": "M", "least_direct_gap_eV": 3.39, "least_direct_gap_at": "M", "band_gap_with_spin_orbit_eV": 2.55, "least_direct_gap_with_spin_orbit_eV": 3.27}, "ground_state": {"method": "r²SCAN+rVV10", "program": "dft", "energy_above_hull_meV_per_atom": 37, "band_gap_eV": 2.18, "magnetic_order": "none"}, "run_times": {"this_property": ["HSE06 single point with band energies (6 atoms, 81 k-points, bands at 3 k-points): 19 s on 16 vCPUs (AMD EPYC).", "r²SCAN+SOC single point with band energies (6 atoms, 50 k-points, with a search for the band edges over many further k-points): 7 s on 16 vCPUs (AMD EPYC).", "HSE06+SOC single point with band energies (6 atoms, 81 k-points, bands at 1 k-point): 2.2 min on 16 vCPUs (AMD EPYC).", "r²SCAN single point, 2 runs (6 atoms): 7 s (81 k-points) and 7 s (243 k-points) on 4 vCPUs (AMD EPYC).", "r²SCAN single point with band energies, 2 runs (6 atoms, 81 k-points): 7 s (bands at 11 k-points) and 10 s (bands at 58 k-points) on 4 vCPUs (AMD EPYC).", "Together these used 44 vCPU-minutes."]}}